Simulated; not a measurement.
{"formula": "TiPd3", "space_group": "Pm-3m", "property": "lattice thermal conductivity", "of": {"temperature_K": 600}, "method": {"name": "the phonons' Boltzmann equation with three-phonon, four-phonon and isotope scattering but none by electrons, and wave-like tunnelling between branches, on forces from r²SCAN", "program": "The DFT code, phono3py 4.13 and FourPhonon 1.3, with our own scripts for the force constants", "known_error": "In our test on six metals, against the lattice's part in published calculations that have the electrons' scattering, three came within 15% and three were about 2 to 4 times too high, and four carbides and nitrides that we checked for their high values were 4 to 9 times too high."}, "notes": ["The conductivity is a mean over directions, for the perfect lattice as it is at 0 K, whether or not that survives to this temperature.", "The force constants were fitted to the forces in 72 randomly displaced supercells, without the long-range forces of Born charges, which need a gap.", "In r²SCAN the crystal has no gap, or one of under 0.1 eV. Heat that electrons carry, which is most of a good metal's, is left out, and so is their scattering of phonons. In our test, InAs, InSb and black phosphorus, whose calculated gaps are under 0.1 eV, came within 13% of their measured conductivities. Cu, TiC and θ-TaN came within 15% of the lattice's part in published calculations that have that scattering, but W was 4 times as high. Al was about 2 to 3.5 times as high as published even without it. TiN, HfN, TaC and NbC, which were checked for their high values, were 4 to 9 times as high as published lattice parts.", "The strongest bonds set the cubic forces' share, which says little of a loosely held atom.", "The carriers' medians are weighted by the heat that each mode carries, and that of the free path needn't be the product of the other two. These medians follow whichever modes still carry the heat, so more scattering can raise them.", "Branches are counted from the lowest at each wavevector.", "The phonons' mesh has 3,375 wavevectors, and a listed mode's share of the heat is that of all its equivalent wavevectors together. The modes nearest Γ also stand for the longer waves that the mesh misses, so their shares, and those of the lowest frequencies, depend on the mesh. The four-phonon rates are sampled at random, so the lifetime and share of a mode that is scattered mostly that way can be far off.", "Tunnelling between branches is in the conductivity, and is left out of the shares of the heat and of the medians.", "The grains' walls are taken to scatter every phonon.", "The heat capacity and the diffusivity too are the vibrations' alone.", "The supercells' electrons are smeared by 0.2 eV, which weakens any anomaly that comes from the Fermi surface.", "Wavevectors q are in the reciprocal axes of the conventional cell.", "The remaining notes are on the crystal's structure and ground state.", "A real form can lie above another if it is made at high pressure or temperature. DFT can also misrank two forms, as r²SCAN puts rutile above anatase, and hcp Co above bcc."], "caution": "The crystal's structure or ground state is in some doubt; see the notes after the results.", "values": {"conductivity_W_per_m_K": 3.7, "isotopically_pure_conductivity_W_per_m_K": 3.8, "conductivity_in_100_nm_grains_W_per_m_K": 3.3, "frequency_below_which_heat_is_carried_in_100_nm_grains_cm-1": {"50%": 105, "90%": 173}, "percent_of_heat_by_the_lowest_three_branches_in_100_nm_grains": 64, "lattice_thermal_diffusivity_mm2_per_s": 1.4, "isochoric_heat_capacity_MJ_per_m3_K": 2.77, "heat_carriers": {"median_free_path_nm": 4.5, "median_speed_km_per_s": 2.3, "median_lifetime_ps": 2.0, "percent_of_heat_capacity_that_carries_half_the_heat": 5.5}, "frequency_below_which_heat_is_carried_cm-1": {"50%": 99, "90%": 170}, "percent_of_heat_by_frequency_cm-1": {"0 to 20": 3, "20 to 40": 12, "40 to 60": 9, "60 to 80": 11, "80 to 100": 15, "100 to 120": 13, "120 to 140": 10, "140 to 160": 11, "160 to 180": 9, "180 to 200": 4, "over 200": 3}, "percent_of_heat_by_branch": {"1": 18, "2": 20, "3": 30, "4": 6, "5": 3, "6": 6, "7 to 12": 18}, "modes_that_carry_the_most_heat": [{"branch": 3, "at": "q = (1/15, 0, 0)", "equivalent_wavevectors": 6, "frequency_cm-1": 30, "speed_km_per_s": 5.1, "lifetime_ps": 34, "percent_of_heat": 5.7}, {"branch": 3, "at": "q = (1/15, 1/15, 0)", "equivalent_wavevectors": 12, "frequency_cm-1": 45, "speed_km_per_s": 5.3, "lifetime_ps": 7.6, "percent_of_heat": 2.5}, {"branch": 1, "at": "q = (1/15, 1/15, 0)", "equivalent_wavevectors": 12, "frequency_cm-1": 20, "speed_km_per_s": 2.5, "lifetime_ps": 26, "percent_of_heat": 1.8}, {"branch": 3, "at": "q = (2/15, 1/15, 0)", "equivalent_wavevectors": 24, "frequency_cm-1": 67, "speed_km_per_s": 4.9, "lifetime_ps": 3.6, "percent_of_heat": 1.6}, {"branch": 3, "at": "q = (1/5, 2/15, 1/15)", "equivalent_wavevectors": 48, "frequency_cm-1": 109, "speed_km_per_s": 4.2, "lifetime_ps": 2.8, "percent_of_heat": 1.5}, {"branch": 2, "at": "q = (1/15, 0, 0)", "equivalent_wavevectors": 6, "frequency_cm-1": 19, "speed_km_per_s": 3.3, "lifetime_ps": 18, "percent_of_heat": 1.3}, {"branch": 1, "at": "q = (1/15, 0, 0)", "equivalent_wavevectors": 6, "frequency_cm-1": 19, "speed_km_per_s": 3.3, "lifetime_ps": 18, "percent_of_heat": 1.3}, {"branch": 2, "at": "q = (1/15, 1/15, 0)", "equivalent_wavevectors": 12, "frequency_cm-1": 27, "speed_km_per_s": 3.3, "lifetime_ps": 10.0, "percent_of_heat": 1.2}], "heat_capacity_weighted_anharmonic_linewidth_percent_of_frequency": 2.8, "cubic_forces_at_classical_thermal_displacements_percent_of_harmonic": 24, "four_phonon_percent_of_heat_carrying_phonons_scattering": 16, "tunnelling_percent_of_conductivity": 7}, "structure": {"cell": {"a": 3.893}, "sites": [["Ti", "1a", 0, 0, 0], ["Pd", "3c", 0, 0.5, 0.5]], "relaxed_in": "r²SCAN", "starting_structure": "a calculated one from the Materials Project"}, "ground_state": {"method": "r²SCAN", "program": "dft", "energy_above_hull_meV_per_atom": 9, "magnetic_order": "none"}, "notes_on_the_results": {"notes": ["The conductivity would be 22% higher without four-phonon scattering, and 3% lower in the relaxation-time approximation.", "Our own correction for the longest sound waves, which phono3py's mesh samples poorly, gives 6% of the conductivity.", "Tunnelling isn't calculated again for the mean values without four-phonon scattering, with one isotope of each element and in grains, but is held at 0.27 W/(m K).", "By the fitted force constants, the lowest optical mode at Γ is 138 cm⁻¹, with 100% of its kinetic energy on Pd; and the lowest mode of the waves that double the cell, at R, is 65 cm⁻¹, with 100% of its kinetic energy on Pd.", "A separate calculation of its harmonic spectrum, by frozen waves, found no imaginary mode at its own wavevectors.", "The remaining notes are on the crystal's structure and ground state.", "The crystal lies 9 meV per atom above another structure of this formula, one from the Materials Project in space group P6_3/mmc."]}, "run_times": {"this_property": ["Drawing of randomly displaced supercells: 1 s on 4 vCPUs (AMD EPYC).", "r²SCAN single point, 70 runs: from 10 s (16 atoms, 84 k-points) to 45 s (32 atoms, 80 k-points) on 16 vCPUs (AMD EPYC), summing to 28 min.", "r²SCAN single point, 6 runs (16 atoms): from 23 s (4×4×4 k-mesh) to 34 s (75 k-points) on 4 vCPUs (AMD EPYC), summing to 2.8 min.", "phono3py and FourPhonon, phonon Boltzmann transport with three-phonon scattering and randomly sampled four-phonon processes, after a fit of force constants to given forces (4 atoms, 3,375 three-phonon q-points): 84 s on 16 vCPUs (AMD EPYC).", "Together these used 8.0 vCPU-hours."]}}